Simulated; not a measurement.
{"formula": "Hg3(BO3)2", "space_group": "R-3c", "property": "effective masses", "method": {"name": "r²SCAN+rVV10 without spin–orbit coupling or phonons, as the bare bands' conductivity masses, averaged over each edge's carriers at 300 K", "program": "The DFT code and BoltzTraP2 26.3.1", "known_error": "We have no test on bands as narrow as its holes', whose masses depend strongly on the functional, and whose real carriers often hop as small polarons, while in our tests the electrons' masses of 12 semiconductors were 8% off HSE06's."}, "notes": ["A carrier's mass is the harmonic mean over directions.", "The distance to the next band is the least at one k-point, among the states within 0.1 eV of the edge.", "Spin–orbit coupling on its heavy atoms can change the masses markedly.", "Coordinates of k are in the reciprocal axes of the conventional cell.", "The remaining notes are on the crystal's structure and ground state.", "The gap in r²SCAN+rVV10 is typically 20 to 30% too narrow, by our tests."], "caution": "The crystal's structure or ground state is in some doubt; see the notes after the results.", "structure": {"cell": {"a": 8.983, "c": 12.519}, "sites": [["Hg", "18e", 0.358, 0, 0.25], ["B", "12c", 0, 0, 0.1149], ["O", "36f", 0.0768, 0.1761, 0.3855]], "relaxed_in": "r²SCAN+rVV10", "starting_structure": "a measured one from the Crystallography Open Database"}, "values": {"electron_mass_mₑ": 1.3, "electron_masses_by_direction_mₑ": {"in the ab plane": 1.1, "along c": 2.1}, "electron_density_of_states_mass_mₑ": 1.4, "effective_density_of_conduction_states_at_300_K_per_cm3": 4.1e+19, "conduction_bottom_at": "Γ", "distance_to_the_next_conduction_band_eV": 1.6, "hole_mass_mₑ": 3.3, "hole_masses_by_direction_mₑ": {"in the ab plane": 2.7, "along c": 6.3}, "hole_density_of_states_mass_mₑ": 14, "effective_density_of_valence_states_at_300_K_per_cm3": 1.3e+21, "valence_top_at": "near k = (0.07, 0.3, 0.56)", "distance_to_the_next_valence_band_eV": 0.0}, "ground_state": {"method": "r²SCAN+rVV10", "program": "dft", "energy_above_hull_meV_per_atom": 0, "magnetic_order": "none"}, "notes_on_the_results": {"notes": ["The remaining notes are on the crystal's structure and ground state.", "Learned potentials relaxed some other structures of this formula and put them higher, and DFT didn't calculate them, so one may still be lower."]}, "run_times": {"this_property": ["r²SCAN+rVV10 single point with band energies, 6 runs (22 atoms, 32 k-points): from 8 s (bands at 26 k-points) to 39 s (bands at 320 k-points) on 16 vCPUs (AMD EPYC), summing to 1.8 min.", "r²SCAN+rVV10 single point with band energies (22 atoms, 32 k-points, bands at 1 k-point): 9 s on 4 vCPUs (AMD EPYC).", "BoltzTraP2, band interpolation and Boltzmann transport (22 atoms, 7 bands, 465 irreducible k-points): 12 s on 4 vCPUs (Intel Xeon).", "Together these used 30 vCPU-minutes."]}}